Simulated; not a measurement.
{"formula": "Rb8ZrMo6O24", "space_group": "C2/m", "property": "band gap", "method": {"name": "HSE06, without phonons or spin–orbit coupling, but for the values that name the coupling", "program": "dft"}, "notes": ["HSE06's band edges were sought on its k-mesh, at points where the ground state's bands lie at or near their edges, and where its own levels pointed to a narrower gap. So a place that symmetry doesn't fix is usually taken from those bands, and is only rough.", "Coordinates of k are in the reciprocal axes of the conventional cell."], "values": {"band_gap_eV": 5.47, "gap_type": "indirect, but nearly direct", "valence_top_at": "near k = (0.37, 0.98, −0.34)", "conduction_bottom_at": "zone-boundary point k = (0.5, 0.5, 0)", "least_direct_gap_eV": 5.48, "least_direct_gap_at": "zone-boundary point k = (0.5, 0.5, 0)", "band_gap_with_spin_orbit_eV": 5.46}, "structure": {"cell": {"a": 9.975, "b": 18.898, "c": 7.962, "beta": 107.74}, "sites": [["Rb", "4g", 0, 0.3379, 0], ["Rb", "4i", 0.21, 0, 0.1547], ["Rb", "8j", 0.1899, 0.3258, 0.6052], ["Zr", "2c", 0, 0, 0.5], ["Mo", "4i", 0.3906, 0, 0.7098], ["Mo", "8j", 0.1005, 0.157, 0.7939], ["O", "4i", 0.219, 0, 0.535], ["O", "4i", 0.352, 0, 0.9086], ["O", "8j", 0.0087, 0.2311, 0.2685], ["O", "8j", 0.0089, 0.4254, 0.3044], ["O", "8j", 0.0075, 0.076, 0.6939], ["O", "8j", 0.1686, 0.1483, 0.0239], ["O", "8j", 0.2402, 0.1709, 0.7103]], "relaxed_in": "r²SCAN", "starting_structure": "a calculated one from the Materials Project"}, "ground_state": {"method": "r²SCAN", "program": "dft", "energy_above_hull_meV_per_atom": 0, "band_gap_eV": 4.39, "magnetic_order": "none"}, "notes_on_the_results": {"notes": ["The gap with spin–orbit coupling is HSE06's, less the 0.01 eV that the coupling takes from the gap in r²SCAN on this structure."], "on_the_method": {"known_error": "In our tests on 35 oxides of early transition metals to which it gave over 4 eV, HSE06's gap was always wider than the measured one, mostly an edge of absorption, by 1.0 eV on average."}}, "run_times": {"this_property": ["HSE06 single point with band energies (39 atoms, 12 k-points, bands at 4 k-points): 40 s on 32 vCPUs (AMD EPYC).", "r²SCAN+SOC single point with band energies (39 atoms, 20 k-points, with a search for the band edges over many further k-points): 44 s on 16 vCPUs (AMD EPYC).", "Together these used 33 vCPU-minutes.", "Of these, the runs added for a study of the band edges with spin–orbit coupling (methods run: r²SCAN+SOC) used 12 vCPU-minutes.", "A calculation may also rest on runs that weren't added for it."]}}